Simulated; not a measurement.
{"formula": "Rb2NaInCl6", "space_group": "Fm-3m", "property": "refractive index and optical absorption", "method": {"name": "r²SCAN+rVV10 by independent particles, moved to HSE06's gap, without excitons, local fields, phonons or spin–orbit coupling", "program": "dft", "known_error": "In our tests on 54 crystals with direct gaps over 1.2 eV, it missed the refractive index measured below the gap by 3% on average, while Abbe numbers were about a quarter too high, and absorption near the edge was often only half the measured."}, "notes": ["The onsets rest on HSE06's gap, which is too narrow in such halides, and leave out excitons, which lower a real edge and so take back part of that error. In our tests on five, that gap lay from 1.5 eV under the measured edge of absorption to 0.3 above it.", "The remaining notes are on the crystal's structure and ground state.", "The gap of a halide in r²SCAN+rVV10 is typically 25 to 35% too narrow, by our tests."], "values": {"refractive_index_at_long_wavelengths": 1.67, "electronic_permittivity": 2.8, "refractive_index_at_589_nm": 1.7, "abbe_number": 42, "onset_of_direct_absorption_at_1_per_μm_eV": 5.08, "onset_above_band_gap_eV": 0.44, "onset_of_direct_absorption_at_10_per_μm_eV": 5.84, "direct_absorption_at_589_nm_per_μm": 0, "efficiency_of_an_ideal_solar_cell_0.5_μm_thick_by_direct_absorption_percent": 0.0}, "structure": {"cell": {"a": 10.342}, "sites": [["Rb", "8c", 0.25, 0.25, 0.25], ["Na", "4a", 0, 0, 0], ["In", "4b", 0.5, 0.5, 0.5], ["Cl", "24e", 0.2578, 0, 0]], "relaxed_in": "r²SCAN+rVV10", "starting_structure": "a calculated one from the Materials Project"}, "ground_state": {"method": "r²SCAN+rVV10", "program": "dft", "energy_above_hull_meV_per_atom": 7, "magnetic_order": "none"}, "notes_on_the_results": {"notes": ["Every transition is moved up by 0.80 eV, which makes the least direct gap 4.64 eV, as in HSE06. That is also its band gap.", "The transition across r²SCAN+rVV10's least direct gap, at Γ, is forbidden or nearly so: its Kane energy 2|p|²/m is under 0.01 eV. The first transition at that point whose mean Kane energy is 1 eV or more lies 0.43 eV higher.", "Direct absorption that is under 1 per μm, but can still matter in a thick piece, begins at the least direct gap of 4.64 eV.", "Up to 12 eV, the mean ε₂, smoothed by 0.1 eV, has 5 peaks, of which the lowest in energy and the most prominent are 0.90 at 6.1 eV, 3.2 at 8.3 eV, 4.3 at 9.7 eV and 4.4 at 10.4 eV.", "The remaining notes are on the crystal's structure and ground state.", "The crystal lies 7 meV per atom above another structure of this formula, one from Alexandria in space group P2_1/c."]}, "run_times": {"this_property": ["HSE06 single point with band energies (10 atoms, 3×3×3 k-mesh, bands at 3 k-points): 13 s on 16 vCPUs (AMD EPYC).", "r²SCAN+rVV10 single point with independent-particle optics (10 atoms, 4×4×4 k-mesh, 91 bands, k·p interpolation between the k-points): 24 s on 4 vCPUs (AMD EPYC).", "r²SCAN+rVV10 single point with independent-particle optics (10 atoms, 4×4×4 k-mesh, 1 k-point for the optics, 25 empty bands): 18 s on 4 vCPUs (Intel Xeon).", "Together these used 6.3 vCPU-minutes."]}}